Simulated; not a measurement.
{"formula": "CaScIn2", "space_group": "P4/mmm", "property": "optical response and colour of a metal", "method": {"name": "r²SCAN", "program": "dft", "known_error": "In our tests on 21 metals, its reflectance near 633 nm missed the measured one by 4 percentage points in the median, but by 19 to 28 in copper, TiN and AuAl₂, and in an earlier test by 38 in VN."}, "notes": ["The spectrum is that of independent particles, without local fields or spin–orbit coupling. The free electrons' damping isn't calculated, but taken as 0.1 eV. The transitions between bands are smeared by 0.1 eV, and their lifetimes, which would smooth peaks and dips, are left out.", "A reflectance is a flat surface's at normal incidence, and the colour is that of its mirror reflection in daylight. They and ε are means over polarisations. The film is free-standing and has that mean ε, and the sunlight is AM1.5G. The sphere is far smaller than the wavelength, and a value for a range is a mean over photon energy. The dip is the lowest clear local minimum from 390 to 750 nm, and its place is only rough.", "The lowest plasmon is taken as the first energy at which ε₁ rises through zero with an ε₂ under 2, or under 5 if that zero is sharp. The strongest peak of energy loss can lie far higher. Over 8 eV ε₁ often grazes zero, so the plasmon can be many eV wide, and another zero could have counted. Its energy hasn't been tested against measurement."], "values": {"unscreened_plasma_energy_of_free_electrons_eV": 4.25, "least_unscreened_plasma_energy_over_polarisations_eV": 3.07, "polarisation_of_plasmon_and_onset": "across c", "lowest_plasmon_eV": 11.98, "interband_onset_eV": null, "reflectance_percent": {"450 nm": 53, "550 nm": 55, "633 nm": 52, "650 nm": 52}, "permittivity_at_633_nm": {"ε1": 2.1, "ε2": 21}, "dip_in_reflectance": {"wavelength_nm": 400, "reflectance_percent": 47}, "interband_ε2": {"0.5 eV": 41, "0.75 eV": 35, "1 eV": 24, "1.25 eV": 18, "1.5 eV": 15, "2 eV": 20, "3 eV": 11, "5 eV": 5.3}, "colour_CIELAB": {"L*": 79, "a*": -4, "b*": 2, "C*": 4}, "sunlight_absorbed_by_an_opaque_piece_percent": 43, "daylight_through_a_10_nm_film_percent": 22, "width_of_hyperbolic_range_eV": 0.0, "absorption_of_a_small_sphere_in_water_um2_per_um3": {"400 to 700 nm": 17, "700 to 1350 nm": 7.3}, "mean_interband_ε2_from_800_to_2500_nm": 25}, "structure": {"cell": {"a": 4.727, "c": 4.427}, "sites": [["Sc", "1a", 0, 0, 0], ["Ca", "1c", 0.5, 0.5, 0], ["In", "2e", 0, 0.5, 0.5]], "relaxed_in": "r²SCAN", "starting_structure": "a guess, made by putting other elements into a known structure and scaling its cell"}, "ground_state": {"method": "r²SCAN", "program": "dft", "energy_above_hull_meV_per_atom": 83, "magnetic_order": "none"}, "notes_on_the_results": {"notes": ["The free electrons' plasma energy is 4.25 eV (4.7 across c and 3.1 along c). The plasmon is given for light polarised across c, where the crystal conducts best. That polarisation's ε₁ first rises through zero at 1.43 eV, but with an ε₂ of 15 that is too damped to count as a plasmon. The lowest zero that is sharp, or has little loss, is the plasmon at 11.98 eV.", "Up to 8 eV, the mean ε₂ of the transitions between bands has a local peak of 20 at 2.1 eV. For light polarised across c, the ε₂ of the transitions between bands is already over 1 at 0.3 eV, the lowest energy that is looked at, so no onset is given. A clear window, in which it stays under 1 just above the plasmon, is looked for only where the plasmon lies under 5 eV.", "At 633 nm, depending on the polarisation, it reflects 55% across c and 46% along c, a contrast of 9 points.", "The absorption of a small sphere of it in water has no strong, clear peak between 0.5 and 5 eV, but rises to 96 μm² per μm³ by 5 eV. The sphere's plasmon needs ε₁ near −3.5 and a small ε₂.", "From 2.93 eV to 3.54 eV, ε₁ is negative for one polarisation and positive for another, and that is the widest of several such stretches. But to count as hyperbolic it has to be larger in size than ε₂ in both, and no such range is 0.05 eV wide. Within that stretch it comes nearest at 3.32 eV, where ε is −3.9 + 14i across c and 2.7 + 12i along c."]}, "run_times": {"this_property": ["r²SCAN single point with independent-particle optics (4 atoms, 588 k-points, 294-point k-mesh for the optics, 63 bands, k·p interpolation between the k-points): 27 s on 4 vCPUs (AMD EPYC)."]}}